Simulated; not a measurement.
{"material": "amorphous B₆₅Na₃₅ oxide", "nominal_atomic_percent": {"B": 30.23, "Na": 16.28, "O": 53.49}, "how_its_cells_were_made": "The learned potential PET-MAD-S 1.6 cooled 6 melts of about 100 atoms (starting temperature 2000 to 2500 K) at 56 to 69 K/ps, with its pressure corrected to DFT's, to 45% of their starting temperature, and then to 300 K in a few ps. VASP, in r²SCAN+rVV10 without spin, then relaxed each glass's atoms and volume at 0 K. Springs kept the hot anions from pairing. So fast a quench leaves more disorder than a real glass has, and the composition may really crystallise or unmix.", "caution": "Some of these results are doubtful; see the notes after them.", "cell": "Number 2 of 6. One cell's values scatter about the glass's.", "atoms_in_the_cell": {"B": 30, "Na": 16, "O": 53}, "structure": {"method": "A learned potential's quench, last relaxed in r²SCAN+rVV10 by our DFT code.", "cubic_cell_side_angstrom": 10.402, "positions_angstrom": {"B": [[2.62, 4.99, 9.28], [2.16, 1.67, 7.01], [5.19, 9.92, 5.32], [3.81, 4.86, 0.8], [9.37, 0.02, 4.87], [4.14, 5.26, 7.37], [2.99, 8.38, 9.03], [6.73, 8.56, 3.87], [6.95, 1.19, 0.7], [4.08, 3.64, 3.71], [4.14, 1.94, 8.47], [7.07, 9.33, 1.2], [9.87, 2.38, 10.24], [1.34, 10.08, 8.05], [3.27, 7.28, 0.89], [3.62, 8.3, 6.53], [4.78, 2.51, 0.62], [2.86, 2.0, 2.39], [8.51, 7.83, 2.51], [8.03, 3.97, 10.29], [1.85, 5.78, 7.26], [8.84, 3.71, 3.66], [0.1, 1.71, 8.06], [6.09, 1.17, 6.96], [8.86, 5.92, 1.06], [7.45, 8.19, 9.42], [5.2, 8.99, 9.99], [3.83, 1.65, 5.11], [7.21, 2.2, 8.86], [1.71, 7.06, 5.38]], "Na": [[6.14, 4.2, 5.38], [6.77, 1.42, 3.55], [1.78, 10.17, 4.77], [9.96, 0.39, 2.11], [6.33, 5.1, 2.34], [9.53, 7.38, 4.95], [0.02, 7.18, 9.14], [1.44, 3.89, 4.92], [6.49, 7.45, 6.83], [0.88, 7.25, 2.16], [2.22, 0.5, 0.11], [3.68, 6.82, 3.61], [4.05, 10.01, 2.41], [6.0, 5.56, 9.25], [0.75, 3.95, 1.55], [8.56, 9.92, 7.55]], "O": [[3.68, 1.8, 1.27], [1.65, 9.06, 8.9], [3.88, 4.96, 8.72], [6.05, 2.03, 1.24], [2.81, 2.12, 8.28], [7.16, 1.84, 7.53], [1.04, 6.65, 6.6], [4.08, 6.13, 1.23], [4.82, 8.87, 6.25], [2.96, 8.13, 1.84], [10.1, 5.97, 0.67], [9.9, 9.58, 5.66], [0.81, 2.23, 7.03], [4.62, 4.83, 3.81], [2.56, 4.61, 0.2], [6.31, 0.31, 5.93], [2.12, 1.01, 2.84], [5.67, 9.44, 0.8], [4.66, 2.52, 4.4], [2.74, 8.03, 5.47], [1.53, 5.34, 8.52], [9.71, 2.48, 8.85], [7.57, 0.26, 1.51], [8.92, 0.9, 4.11], [4.03, 0.31, 4.99], [2.76, 2.16, 5.79], [4.83, 1.44, 7.37], [2.85, 7.28, 9.98], [1.33, 6.56, 4.24], [7.58, 3.65, 3.75], [7.89, 8.64, 0.25], [3.35, 7.79, 7.76], [4.8, 3.96, 0.89], [7.81, 5.24, 0.33], [2.96, 5.31, 6.58], [5.37, 5.47, 6.98], [4.82, 2.21, 9.6], [6.03, 8.18, 9.22], [7.31, 7.78, 4.74], [3.95, 9.35, 9.58], [8.32, 6.47, 2.23], [7.28, 3.53, 9.23], [2.92, 3.31, 2.98], [10.08, 3.85, 3.56], [0.41, 1.76, 0.5], [8.23, 7.82, 8.42], [2.14, 0.17, 7.07], [5.69, 9.44, 4.01], [0.16, 0.36, 8.37], [7.31, 1.17, 9.76], [7.2, 8.51, 2.49], [9.6, 8.49, 2.78], [8.95, 3.2, 0.54]]}}, "density": {"method": "The volume that VASP's r²SCAN+rVV10 gave after the learned potential's quench.", "known_error": "It was 4% from the measured density (root mean square) in 45 oxide glasses and dense films.", "g_per_cm3": 2.27}, "thermal_conductivity": {"method": "Calculated by the harmonic theory of Allen and Feldman, in r²SCAN+rVV10 without spin, by our plane-wave PAW DFT code. That relaxed the cell's atoms again at its volume, to 0.003 eV/Å, and found its force constants by perturbation theory, at 500 eV and Γ. They were interpolated to 4×4×4 wavevectors, with the long-ranged forces of the Born charges. A mode's diffusivity sums its couplings to the others by the heat flux, and we gave that sum's delta function a Gaussian's standard deviation of 1.6 meV, which is four spacings of the lower half of the modes. The modes have Bose–Einstein statistics, and the structure is frozen at every temperature. Anharmonicity, the long free paths of sound waves, any electrons' heat and a film's interfaces are left out.", "known_error": "It usually reads low, and it failed its check on films. For about 55 bulk oxide glasses at room temperature, it gave a median 0.8 of the measured value, and 0.65 to 1.1 for eight in ten. About a quarter of those were measured as diffusivities, which we multiplied by our own heat capacities. For 19 oxide and nitride films the median was 0.8 too, but that range was 0.5 to 1.6, and it predicted the changes between one laboratory's films no better than assuming none. In–Zn and In–Ga–Zn oxides read 0.45 to 0.75, and no oxide of Hf or Zr could be checked. Other temperatures are nearly unchecked, and the cold values can be much lower still, as Si₃N₄'s was at 100 K.", "at_300_k_w_per_m_k": 0.653, "along_x_y_and_z_at_300_k_w_per_m_k": [0.616, 0.65, 0.693], "by_temperature_w_per_m_k": {"100 K": 0.366, "150 K": 0.47, "200 K": 0.545, "250 K": 0.604, "300 K": 0.653, "400 K": 0.727, "500 K": 0.779, "600 K": 0.815}}, "dielectric_response": {"method": "Perturbation theory in r²SCAN+rVV10 by our DFT code, on a shifted 2×2×2 mesh, with the ions' part from the harmonic modes at Γ. One soft mode can dominate that part in a cell.", "known_error": "These weren't themselves checked against measurements. In 356 oxide cells both constants were a median 2% above those of a method in VASP, whose static constant erred by about 25% against measured oxides. That one was 1.6 to 1.8 times too high for five of nine films with much La or Zr, and only 0.4 to 0.6 of the four highest measured constants, those of Nb₂O₅, SrTa₂O₆, LaLuO₃ and a bismuth borate.", "electronic_dielectric_constant": 2.28, "static_dielectric_constant": 6.56, "mean_born_charges_e": {"B": 2.07, "Na": 1.08, "O": -1.5}}, "notes_on_the_results": {"caution": ["In this cell, as last relaxed in r²SCAN+rVV10 by our DFT code, boron has only two neighbours within 2 Å at 2 of 30 sites. The learned potential's fast quench often leaves such atoms, which a real glass needn't have. In r²SCAN+rVV10, cells with them typically have a harmonic mode at 1,800 to 2,100 cm⁻¹, which cells without them lack."]}, "run_times": ["r²SCAN+rVV10 relaxation, perturbation theory with a field and Allen–Feldman sums in our DFT code (99 atoms): 345 s on 16 vCPUs (AMD EPYC)."]}